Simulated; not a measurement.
{"formula": "MnCr2O4", "space_group": "Fd-3m", "property": "band gap", "method": {"name": "HSE06, without phonons or spin–orbit coupling", "program": "dft", "known_error": "In our tests on 44 magnetic insulators of 3d metals, HSE06 missed the measured gap, mostly an edge of absorption, by 0.7 eV on average, and was usually too wide."}, "notes": ["The least direct gap is taken within one spin.", "Excitations within a partly filled d shell can absorb light far below this gap.", "The remaining notes are on the crystal's structure and ground state.", "r²SCAN+U can choose the wrong magnetic order, or give one to a crystal that really has none."], "caution": "The crystal's structure or ground state is in some doubt; see the notes after the results.", "structure": {"origin_choice": 2, "cell": {"a": 8.45}, "sites": [["Mn", "8a", 0.125, 0.125, 0.125], ["Cr", "16d", 0.5, 0.5, 0.5], ["O", "32e", 0.2641, 0.2641, 0.2641]], "relaxed_in": "r²SCAN+U (U = 1.7 eV on Mn and 1 eV on Cr)", "starting_structure": "a measured one from the Crystallography Open Database"}, "values": {"band_gap_eV": 3.92, "gap_type": "between opposite spins", "valence_top_at": "Γ", "conduction_bottom_at": "X", "least_direct_gap_eV": 3.98, "least_direct_gap_at": "Γ", "sizes_of_the_largest_moments_within_atomic_spheres_μB": {"Mn": 4.04, "Cr": 2.46}}, "measured": ["Measured: band gap 2.5 eV (single crystal, 10 K, optical conductivity onset from reflectivity)."], "ground_state": {"method": "r²SCAN+U", "program": "dft", "energy_above_hull_meV_per_atom": 0, "band_gap_eV": 2.84, "magnetic_order": "ferrimagnetic"}, "notes_on_the_results": {"notes": ["The valence top is in the minority spin, and the conduction bottom in the other.", "The remaining notes are on the crystal's structure and ground state.", "The lowest calculated mixture of competing phases rests on the fitted energy of Cr, with which that metal's compounds are usually off by 0.1 eV for each of its atoms, and seldom by over 0.3. Alloys and other metal-rich compounds of Cr are left out in r²SCAN+U, and one of them might lower the mixture."]}, "run_times": {"this_property": ["HSE06 single point (14 atoms, 4×4×4 k-mesh, spin-polarised): 20 s on 16 vCPUs (AMD EPYC)."]}}